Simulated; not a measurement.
{"material": "La₀.₅Bi₀.₅ScO₃/BiInO₃ on La₀.₅Bi₀.₅ScO₃(001)", "family": "junctions of perovskite oxides", "design": {"substrate": "La0.5Bi0.5ScO3", "face": "001", "first": "La0.5Bi0.5ScO3", "second": "BiInO3"}, "junction": "La₀.₅Bi₀.₅ScO₃/BiInO₃ on La₀.₅Bi₀.₅ScO₃(001)", "structure": "perovskite", "substrate": "La₀.₅Bi₀.₅ScO₃", "face": "(001)", "method": {"program": "dft", "version": "0.2.0 for most permittivities and relaxations of superlattices", "settings": "PAW at 520 eV. Each layer is relaxed in r²SCAN as a strained bulk crystal. Its band edges are those of a dielectric-dependent hybrid, which is PBE0 with its share of exact exchange set once to the inverse of the layer's electronic permittivity in r²SCAN. r²SCAN adds the shifts from a finer k-mesh and from spin–orbit coupling. The potentials at the atoms of an r²SCAN superlattice line up the two layers, whose middles are held while the interfaces relax, and the barriers are the mean of its two interfaces'."}, "check_against_measurements": {"summary": "The barrier for holes was compared with five measured junctions (Schafranek et al., 2011; Treske et al., 2015; Baniecki et al., 2017; Kim et al., 2019; Hoffmann et al., 2026), which are too few for a verdict. Two of the five are photoemission values that their authors think 0.3 and 0.4 eV too small, and two more junctions were left out since laboratories disagree. Its mean error was 0.58 eV in a value, more than the measured values' mean size of 0.34 eV, and 0.43 eV in a change between two junctions, which beats predicting no change (0.73 eV) only through one of the five. Two barriers calculated as 1.1 eV were measured as 0.16 and 0.30 eV, and one calculated as −0.54 eV as 0.15 eV. HSE06, which hadn't been chosen beforehand, did better on the same five, with 0.37 eV in a value and 0.16 eV in a change. The barrier for electrons did worse than predicting no change, with a mean error of 1.2 eV on six junctions, whose values were derived from valence offsets and gaps, or from tunnelling fits that their authors call underestimates (Kim et al., 2017 and 2019; Cho et al., 2021). Alloys and the gaps are unchecked.", "properties": {"barrier for holes": {"bar": "missed, with too few cases, an error in a change of 0.43 eV, against a bar of 0.35 and 0.73 for predicting no change, and an error in a value of 0.58 eV, against a bar of 0.17", "least_change_taken_as_resolved": "0.75 eV"}}, "failed": {"barrier for electrons": "an error in a change of 0.83 eV, against a bar of 0.13 and 0.27 for predicting no change"}}, "warnings": "An alloy is one small ordered cell, the interfaces are undoped, and the atoms don't vibrate. Whether a layer could be grown, or would relax its strain, separate or take another structure, is untested. Each bulk layer keeps a centre of inversion, so a ferroelectric is calculated unpolarised. The superlattice's free planes can polarise. In five junctions with a titanate, barring their moves in the plane changed the r²SCAN line-up by up to 0.05 eV. Relaxed in the DFT code's r²SCAN, eleven alloys' lattice constants lay from 0.1% below to 0.8% above the interpolated ones, so an alloy's strains can be out by that much. Two B cations in equal amounts are in rock-salt order, whose gap may be far from a random alloy's. The layers share an AO plane at one interface and a BO₂ plane at the other, and the barriers are the mean of the two. Those planes leave no charge even where the cations' valences differ, so any electron gas is left out.", "definitions": "The barrier for electrons is the second layer's conduction edge less the first's, and that for holes is the first's valence edge less the second's. Of the four methods, the last is the result, and the only one that the check against measurements speaks of. The substrate only sets the lattice in the plane. Strain is positive under tension, against a lattice that in an alloy is interpolated linearly between calculated ones.", "barriers_from_the_first_layer_into_the_second_eV": {"r²SCAN": {"electrons": -0.316, "holes": -0.087}, "HSE06": {"electrons": -0.403, "holes": -0.06}, "dielectric-dependent hybrid": {"electrons": -0.459, "holes": -0.127}, "that hybrid with spin–orbit coupling": {"electrons": -0.219, "holes": -0.102}}, "calculated_alignment": "straddling (type I)", "layers": [{"material": "La₀.₅Bi₀.₅ScO₃", "is_an_ordered_model_of_an_alloy": true, "strains_along_the_cell_vectors_in_the_plane_percent": [0.0, 0.0], "principal_strains_in_the_plane_percent": [0.0, 0.0], "strain_along_the_growth_percent": 0.16, "mean_bonds_A": {"Sc–O": 2.114}, "mean_B_O_B_angles_degrees": {"in the plane": 146.1, "across the plane": 146.1}, "electronic_permittivity_r2scan": 5.33, "share_of_exact_exchange": 0.188, "orbitals_of_the_edges_r2scan": {"valence": {"O 2p": 0.802, "La 5d": 0.007, "La 4f": 0.01, "Bi 6s": 0.16, "Bi 6p": 0.013}, "conduction": {"O 2s": 0.057, "O 2p": 0.153, "Sc 3d": 0.211, "La 5d": 0.021, "La 4f": 0.03, "Bi 6p": 0.515}}, "gap_eV": {"r²SCAN": 3.518, "HSE06": 4.249, "dielectric-dependent hybrid": 4.503, "that hybrid with spin–orbit coupling": 3.841}, "structure_before_relaxing_A": {"symbols": ["O", "O", "O", "O", "O", "O", "O", "O", "O", "O", "O", "O", "Sc", "Sc", "Sc", "Sc", "La", "Bi", "La", "Bi"], "cell": [[5.715, 0.0, 0.0], [0.0, 5.715, 0.0], [0.0, 0.0, 8.082]], "positions": [[1.285875, 1.571625, -0.202056], [4.143375, 1.285875, 0.202056], [1.571625, 4.429125, -0.202056], [4.429125, 4.143375, 0.202056], [0.285742, 0.0, 2.0205], [2.571758, 2.8575, 2.0205], [1.285875, 1.571625, 4.243056], [4.143375, 1.285875, 3.838944], [1.571625, 4.429125, 4.243056], [4.429125, 4.143375, 3.838944], [-0.285742, 0.0, 6.0615], [3.143242, 2.8575, 6.0615], [0.0, 0.0, 0.0], [2.8575, 2.8575, 0.0], [0.0, 0.0, 4.041], [2.8575, 2.8575, 4.041], [2.8575, 0.0, 2.0205], [0.0, 2.8575, 2.0205], [2.8575, 0.0, 6.0615], [0.0, 2.8575, 6.0615]]}, "structure_after_relaxing_A": {"symbols": ["O", "O", "O", "O", "O", "O", "O", "O", "O", "O", "O", "O", "Sc", "Sc", "Sc", "Sc", "La", "Bi", "La", "Bi"], "cell": [[5.715, 0.0, 0.0], [0.0, 5.715, 0.0], [0.0, 0.0, 8.095219]], "positions": [[1.134946, 1.727831, 7.595551], [3.952034, 1.107837, 0.348585], [1.762966, 4.607163, 7.746634], [4.580054, 3.987169, 0.499668], [0.543138, 0.193745, 2.023805], [2.218778, 3.004844, 2.023805], [1.134946, 1.727831, 4.547277], [3.952034, 1.107837, 3.699024], [1.762966, 4.607163, 4.396194], [4.580054, 3.987169, 3.547942], [5.171862, -0.193745, 6.071414], [3.496222, 2.710156, 6.071414], [0.0, 0.0, -0.0], [2.8575, 2.8575, -0.0], [0.0, 0.0, 4.047609], [2.8575, 2.8575, 4.047609], [2.888488, -0.229472, 2.023805], [-0.061636, 2.673744, 2.023805], [2.826512, 0.229472, 6.071414], [0.061636, 3.041256, 6.071414]]}}, {"material": "BiInO₃", "is_an_ordered_model_of_an_alloy": false, "strains_along_the_cell_vectors_in_the_plane_percent": [-1.33, -1.33], "principal_strains_in_the_plane_percent": [-1.33, -1.33], "strain_along_the_growth_percent": 1.38, "mean_bonds_A": {"In–O": 2.172}, "mean_B_O_B_angles_degrees": {"in the plane": 139.7, "across the plane": 139.5}, "electronic_permittivity_r2scan": 5.76, "share_of_exact_exchange": 0.174, "orbitals_of_the_edges_r2scan": {"valence": {"O 2p": 0.767, "In 4d": 0.007, "Bi 6s": 0.202, "Bi 6p": 0.023}, "conduction": {"O 2s": 0.159, "O 2p": 0.067, "In 5s": 0.269, "In 5p": 0.056, "Bi 6s": 0.02, "Bi 6p": 0.429}}, "gap_eV": {"r²SCAN": 3.115, "HSE06": 3.786, "dielectric-dependent hybrid": 3.918, "that hybrid with spin–orbit coupling": 3.52}, "structure_before_relaxing_A": {"symbols": ["O", "O", "O", "O", "O", "O", "O", "O", "O", "O", "O", "O", "In", "In", "In", "In", "Bi", "Bi", "Bi", "Bi"], "cell": [[5.715, 0.0, 0.0], [0.0, 5.715, 0.0], [0.0, 0.0, 8.257039]], "positions": [[1.285875, 1.571625, -0.206429], [4.143375, 1.285875, 0.206429], [1.571625, 4.429125, -0.206429], [4.429125, 4.143375, 0.206429], [0.285746, 0.0, 2.06426], [2.571754, 2.8575, 2.06426], [1.285875, 1.571625, 4.334948], [4.143375, 1.285875, 3.92209], [1.571625, 4.429125, 4.334948], [4.429125, 4.143375, 3.92209], [-0.285746, 0.0, 6.192779], [3.143246, 2.8575, 6.192779], [0.0, 0.0, 0.0], [2.8575, 2.8575, 0.0], [0.0, 0.0, 4.128519], [2.8575, 2.8575, 4.128519], [2.8575, 0.0, 2.06426], [0.0, 2.8575, 2.06426], [2.8575, 0.0, 6.192779], [0.0, 2.8575, 6.192779]]}, "structure_after_relaxing_A": {"symbols": ["O", "O", "O", "O", "O", "O", "O", "O", "O", "O", "O", "O", "In", "In", "In", "In", "Bi", "Bi", "Bi", "Bi"], "cell": [[5.715, 0.0, 0.0], [0.0, 5.715, 0.0], [0.0, 0.0, 8.303652]], "positions": [[1.019361, 1.795648, 7.804794], [3.876861, 1.061852, 0.498859], [1.838139, 4.653148, 7.804794], [4.695639, 3.919352, 0.498859], [0.734938, 0.214556, 2.075913], [2.122562, 3.072056, 2.075913], [1.019361, 1.795648, 4.650685], [3.876861, 1.061852, 3.652967], [1.838139, 4.653148, 4.650685], [4.695639, 3.919352, 3.652967], [4.980062, -0.214556, 6.227739], [3.592438, 2.642944, 6.227739], [0.0, 0.0, 0.0], [2.8575, 2.8575, 0.0], [-0.0, 0.0, 4.151826], [2.8575, 2.8575, 4.151826], [2.913328, -0.219818, 2.075913], [-0.055828, 2.637682, 2.075913], [2.801672, 0.219818, 6.227739], [0.055828, 3.077318, 6.227739]]}}], "superlattice": {"thicknesses_A": {"BiInO₃": 22.8, "La₀.₅Bi₀.₅ScO₃": 26.3}, "atoms_held": [1, 3, 6, 8, 11, 14, 17, 20, 23, 26, 29, 31, 34, 36, 39, 42, 45, 48, 51, 53, 56, 59, 63, 66, 70, 73, 76, 79, 82, 85, 89, 92, 95, 98, 102, 105, 108, 111, 115, 118], "structure_before_relaxing_A": {"symbols": ["O", "O", "O", "O", "O", "O", "O", "O", "O", "O", "O", "O", "O", "O", "O", "O", "O", "O", "O", "O", "O", "O", "O", "O", "O", "O", "O", "O", "O", "O", "O", "O", "O", "In", "In", "In", "In", "In", "In", "In", "In", "In", "In", "In", "Bi", "Bi", "Bi", "Bi", "Bi", "Bi", "Bi", "Bi", "Bi", "Bi", "Bi", "O", "O", "O", "O", "O", "O", "O", "O", "O", "O", "O", "O", "O", "O", "O", "O", "O", "O", "O", "O", "O", "O", "O", "O", "O", "O", "O", "O", "O", "O", "O", "O", "O", "O", "O", "O", "O", "O", "O", "Sc", "Sc", "Sc", "Sc", "Sc", "Sc", "Sc", "Sc", "Sc", "Sc", "Sc", "Sc", "Sc", "La", "La", "La", "Bi", "Bi", "Bi", "La", "La", "La", "La", "Bi", "Bi", "Bi"], "cell": [[5.715, 0.0, 0.0], [0.0, 5.715, 0.0], [0.0, 0.0, 49.144505]], "positions": [[1.019361, 1.795648, 48.645647], [1.019361, 1.795648, 7.804794], [1.019361, 1.795648, 16.108446], [3.876861, 1.061852, 8.802511], [3.876861, 1.061852, 17.106163], [1.838139, 4.653148, 48.645647], [1.838139, 4.653148, 7.804794], [1.838139, 4.653148, 16.108446], [4.695639, 3.919352, 8.802511], [4.695639, 3.919352, 17.106163], [0.734938, 0.214556, 2.075913], [0.734938, 0.214556, 10.379565], [0.734938, 0.214556, 18.683217], [2.122562, 3.072056, 2.075913], [2.122562, 3.072056, 10.379565], [2.122562, 3.072056, 18.683217], [1.019361, 1.795648, 4.650685], [1.019361, 1.795648, 12.954337], [1.019361, 1.795648, 21.257989], [3.876861, 1.061852, 3.652967], [3.876861, 1.061852, 11.956619], [3.876861, 1.061852, 20.260271], [1.838139, 4.653148, 4.650685], [1.838139, 4.653148, 12.954337], [1.838139, 4.653148, 21.257989], [4.695639, 3.919352, 3.652967], [4.695639, 3.919352, 11.956619], [4.695639, 3.919352, 20.260271], [4.980062, 5.500444, 6.227739], [4.980062, 5.500444, 14.531391], [3.592438, 2.642944, 6.227739], [3.592438, 2.642944, 14.531391], [3.592438, 2.642944, 22.835043], [-0.0, -0.0, -0.0], [-0.0, -0.0, 8.303652], [-0.0, -0.0, 16.607304], [2.8575, 2.8575, 8.303652], [2.8575, 2.8575, 16.607304], [-0.0, -0.0, 4.151826], [-0.0, -0.0, 12.455478], [-0.0, -0.0, 20.75913], [2.8575, 2.8575, 4.151826], [2.8575, 2.8575, 12.455478], [2.8575, 2.8575, 20.75913], [2.913328, 5.495182, 2.075913], [2.913328, 5.495182, 10.379565], [2.913328, 5.495182, 18.683217], [5.659172, 2.637682, 2.075913], [5.659172, 2.637682, 10.379565], [5.659172, 2.637682, 18.683217], [2.801672, 0.219818, 6.227739], [2.801672, 0.219818, 14.531391], [0.055828, 3.077318, 6.227739], [0.055828, 3.077318, 14.531391], [0.055828, 3.077318, 22.835043], [1.134946, 1.727831, 24.35918], [1.134946, 1.727831, 32.454399], [1.134946, 1.727831, 40.549618], [3.952034, 1.107837, 25.207433], [3.952034, 1.107837, 33.302652], [3.952034, 1.107837, 41.397871], [3.952034, 1.107837, 0.348585], [1.762966, 4.607163, 24.510263], [1.762966, 4.607163, 32.605482], [1.762966, 4.607163, 40.700701], [4.580054, 3.987169, 25.358516], [4.580054, 3.987169, 33.453735], [4.580054, 3.987169, 41.548954], [4.580054, 3.987169, 0.499668], [0.543138, 0.193745, 26.882653], [0.543138, 0.193745, 34.977872], [0.543138, 0.193745, 43.073091], [2.218778, 3.004844, 26.882653], [2.218778, 3.004844, 34.977872], [2.218778, 3.004844, 43.073091], [1.134946, 1.727831, 29.406125], [1.134946, 1.727831, 37.501344], [1.134946, 1.727831, 45.596563], [3.952034, 1.107837, 28.557872], [3.952034, 1.107837, 36.653091], [3.952034, 1.107837, 44.74831], [1.762966, 4.607163, 29.255042], [1.762966, 4.607163, 37.350261], [1.762966, 4.607163, 45.44548], [4.580054, 3.987169, 28.40679], [4.580054, 3.987169, 36.502009], [4.580054, 3.987169, 44.597228], [5.171862, 5.521255, 22.835043], [5.171862, 5.521255, 30.930262], [5.171862, 5.521255, 39.025481], [5.171862, 5.521255, 47.1207], [3.496222, 2.710156, 30.930262], [3.496222, 2.710156, 39.025481], [3.496222, 2.710156, 47.1207], [-0.0, -0.0, 24.858848], [-0.0, -0.0, 32.954067], [-0.0, -0.0, 41.049286], [2.8575, 2.8575, 24.858848], [2.8575, 2.8575, 32.954067], [2.8575, 2.8575, 41.049286], [2.8575, 2.8575, 0.0], [-0.0, -0.0, 28.906457], [-0.0, -0.0, 37.001676], [-0.0, -0.0, 45.096895], [2.8575, 2.8575, 28.906457], [2.8575, 2.8575, 37.001676], [2.8575, 2.8575, 45.096895], [2.888488, 5.485528, 26.882653], [2.888488, 5.485528, 34.977872], [2.888488, 5.485528, 43.073091], [5.653364, 2.673744, 26.882653], [5.653364, 2.673744, 34.977872], [5.653364, 2.673744, 43.073091], [2.826512, 0.229472, 22.835043], [2.826512, 0.229472, 30.930262], [2.826512, 0.229472, 39.025481], [2.826512, 0.229472, 47.1207], [0.061636, 3.041256, 30.930262], [0.061636, 3.041256, 39.025481], [0.061636, 3.041256, 47.1207]]}, "structure_after_relaxing_A": {"symbols": ["O", "O", "O", "O", "O", "O", "O", "O", "O", "O", "O", "O", "O", "O", "O", "O", "O", "O", "O", "O", "O", "O", "O", "O", "O", "O", "O", "O", "O", "O", "O", "O", "O", "In", "In", "In", "In", "In", "In", "In", "In", "In", "In", "In", "Bi", "Bi", "Bi", "Bi", "Bi", "Bi", "Bi", "Bi", "Bi", "Bi", "Bi", "O", "O", "O", "O", "O", "O", "O", "O", "O", "O", "O", "O", "O", "O", "O", "O", "O", "O", "O", "O", "O", "O", "O", "O", "O", "O", "O", "O", "O", "O", "O", "O", "O", "O", "O", "O", "O", "O", "O", "Sc", "Sc", "Sc", "Sc", "Sc", "Sc", "Sc", "Sc", "Sc", "Sc", "Sc", "Sc", "Sc", "La", "La", "La", "Bi", "Bi", "Bi", "La", "La", "La", "La", "Bi", "Bi", "Bi"], "cell": [[5.715, 0.0, 0.0], [0.0, 5.715, 0.0], [0.0, 0.0, 49.144505]], "positions": [[1.119861, 1.753479, 48.646899], [1.019361, 1.795648, 7.804794], [1.021488, 1.791453, 16.103057], [3.876861, 1.061852, 8.802511], [3.886778, 1.066715, 17.129183], [1.786275, 4.570817, 48.749743], [1.838139, 4.653148, 7.804794], [1.842613, 4.654348, 16.10741], [4.695639, 3.919352, 8.802511], [4.711382, 3.90638, 17.090306], [0.722673, 0.220073, 2.088644], [0.734938, 0.214556, 10.379565], [0.728979, 0.218051, 18.681297], [2.154796, 3.040519, 2.072423], [2.122562, 3.072056, 10.379565], [2.119447, 3.062998, 18.660463], [1.027038, 1.794013, 4.651533], [1.019361, 1.795648, 12.954337], [1.078279, 1.745797, 21.31409], [3.911158, 1.082063, 3.607382], [3.876861, 1.061852, 11.956619], [3.83695, 1.018667, 20.32193], [1.845022, 4.653286, 4.654249], [1.838139, 4.653148, 12.954337], [1.761072, 4.590123, 21.240524], [4.714474, 3.909025, 3.662928], [4.695639, 3.919352, 11.956619], [4.677961, 3.906613, 20.241549], [4.977177, 5.499634, 6.227958], [4.980062, 5.500444, 14.531391], [3.595158, 2.640549, 6.225542], [3.592438, 2.642944, 14.531391], [3.540414, 2.673074, 22.829863], [-0.003241, -0.016717, 0.029457], [0.0, 0.0, 8.303652], [-0.000411, -0.000896, 16.60646], [2.8575, 2.8575, 8.303652], [2.859219, 2.854665, 16.601269], [0.000773, 0.000147, 4.157055], [0.0, 0.0, 12.455478], [-0.004996, -0.013269, 20.76366], [2.863052, 2.855533, 4.145603], [2.8575, 2.8575, 12.455478], [2.849661, 2.865406, 20.739664], [2.906344, 5.500763, 2.041411], [2.913328, 5.495182, 10.379565], [2.900226, 5.492949, 18.699372], [5.665086, 2.641356, 2.087497], [5.659172, 2.637682, 10.379565], [5.657511, 2.639008, 18.664465], [2.79695, 0.217998, 6.231961], [2.801672, 0.219818, 14.531391], [0.056472, 3.077759, 6.222334], [0.055828, 3.077318, 14.531391], [0.079181, 3.062006, 22.845495], [1.161005, 1.718409, 24.361172], [1.134946, 1.727831, 32.454399], [1.134058, 1.727962, 40.549788], [3.971128, 1.12495, 25.237922], [3.952034, 1.107837, 33.302652], [3.950989, 1.108191, 41.395616], [3.84371, 1.059106, 0.444889], [1.772236, 4.61105, 24.52777], [1.762966, 4.607163, 32.605482], [1.761988, 4.607655, 40.702736], [4.583367, 3.995293, 25.368487], [4.580054, 3.987169, 33.453735], [4.577962, 3.987555, 41.549716], [4.629029, 3.898066, 0.501467], [0.543969, 0.196368, 26.889192], [0.543138, 0.193745, 34.977872], [0.538152, 0.196529, 43.07106], [2.226713, 3.003758, 26.885645], [2.218778, 3.004844, 34.977872], [2.219664, 3.00199, 43.076531], [1.136825, 1.727561, 29.409081], [1.134946, 1.727831, 37.501344], [1.139265, 1.724974, 45.601792], [3.95464, 1.10929, 28.565555], [3.952034, 1.107837, 36.653091], [3.954406, 1.118565, 44.736614], [1.763309, 4.607608, 29.25684], [1.762966, 4.607163, 37.350261], [1.764704, 4.612772, 45.431781], [4.581434, 3.987159, 28.413357], [4.580054, 3.987169, 36.502009], [4.574565, 3.990387, 44.599088], [5.134567, 5.524214, 22.853019], [5.172178, 5.520879, 30.933228], [5.171862, 5.521255, 39.025481], [5.141, 5.530318, 47.100772], [3.496621, 2.711194, 30.933012], [3.496222, 2.710156, 39.025481], [3.499809, 2.678509, 47.151585], [-0.002103, 0.004679, 24.868584], [0.0, 0.0, 32.954067], [-0.002619, 0.000395, 41.047553], [2.868339, 2.861912, 24.868359], [2.8575, 2.8575, 32.954067], [2.856255, 2.85721, 41.05036], [2.83753, 2.872402, 0.045036], [0.000147, 9.7e-05, 28.910855], [0.0, 0.0, 37.001676], [-0.005347, 0.001638, 45.089553], [2.858181, 2.858094, 28.909386], [2.8575, 2.8575, 37.001676], [2.857132, 2.860455, 45.101185], [2.886571, 5.488768, 26.89076], [2.888488, 5.485528, 34.977872], [2.883503, 5.486665, 43.071267], [5.652488, 2.67378, 26.889407], [5.653364, 2.673744, 34.977872], [5.649419, 2.674825, 43.073982], [2.805083, 0.246636, 22.85568], [2.827158, 0.230097, 30.932327], [2.826512, 0.229472, 39.025481], [2.803096, 0.240804, 47.10756], [0.061342, 3.041731, 30.931344], [0.061636, 3.041256, 39.025481], [0.052611, 3.041585, 47.127025]]}}, "run_times": ["r²SCAN relaxation of a strained layer in the DFT code, 4 runs (20 atoms): 29 to 83 s each on 16 vCPUs (AMD EPYC, Intel Xeon).", "r²SCAN bands and permittivity of a strained layer in the DFT code, 2 runs (20 atoms): 70 to 160 s each on 16 vCPUs (AMD EPYC, Intel Xeon).", "r²SCAN, HSE06, dielectric-dependent hybrid and spin–orbit levels of a strained layer in the DFT code, 2 runs (20 atoms): 130 to 148 s each on 16 vCPUs (AMD EPYC, Intel Xeon).", "r²SCAN relaxation of the superlattice (120 atoms): 454 s on 16 vCPUs (Intel Xeon)."]}